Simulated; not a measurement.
{"step": "Ti(N(CH3)2)2Cl2* + AlH(CH3)2* → Ti(N(CH3)2)2Cl* + AlH(CH3)2Cl*", "face": "Al₃Ti(110)", "about": "Part of a network of reactions for the thermal atomic layer deposition of Al3Ti on itself. The slab was cut from the crystal at rev-vdW-DF2's lattice (a = 3.833, c = 8.610 Å), and is 8.1 Å thick, with its lowest 57% of atoms held and Al outermost. In rev-vdW-DF2 it had the lowest surface energy of 23 endings of 9 low-index faces that aren't polar, each in its smallest cell, at chemical potentials midway between those of the film's equilibria with its two neighbouring solids. In rev-vdW-DF2's tests of this slab with Cl, CO and an adatom, a finer k-mesh than the energies' moved an energy of adsorption by up to 0.03 eV (1.9%), a wider cell (where the site was the same) by 0.007 eV (0.5%), and more held layers by 0.07 eV (4.5%), where the percentages are of those energies' mean size.", "method": "Plane-wave PAW DFT in our DFT code. rev-vdW-DF2 made the structures and vibrations, from starts that learned potentials proposed, and r²SCAN+rVV10, optB88-vdW and RPBE are single points on those structures. optB88-vdW is close kin to rev-vdW-DF2, so their agreement shows little, and RPBE has no dispersion, so it binds large fragments too weakly. A star marks what is adsorbed. Each fragment is alone in its cell on a clean face, where a film that grows is crowded and rough. Energies are electronic, with no zero-point energy unless they say so. The slab is Al88Ti24, with its lowest 64 atoms held, in a cell of 1.87 nm² by 27.5 Å, with a dipole correction. Its k-mesh is 2×2 shifted for structures and 2×2 shifted for energies, which are extrapolated from a Gaussian smearing of 0.2 eV. Each energy had a search for lower electronic states. rev-vdW-DF2's also tested for a magnet, and the other methods have spin only where it found one. Wavenumbers are with the slab held still, so by the reduced mass the stretch of a bond to one of its atoms is too low, by up to about half where that atom is much the lighter. Reactants and products are each at their lowest found, and apart, from runs that aren't among those timed here. For a metal complex that any cycle doses, a whole silane, H2, O2, O3 and N2O, that is only among the forms in which it lands from the gas. Atoms count as bonded within 1.22 times the sum of their covalent radii plus 0.1 Å, and hollows of different stacking aren't told apart.", "search": "The learned potential PET-MAD began 18 scans and 40 guesses with the bonds half made, and refined the lowest, which it also tried at 24 other places. Another learned potential climbed from 32 copies of the lowest tops. DFT tried 2 of the lowest paths, and a lower one may exist. Moves between sites and conformers are taken to be faster than the step. One calculator jumped between all these structures, which is the likely cause of any warning on its trajectory's energy.", "known_errors": ["Against 15 barriers of small molecules on Ru, Rh, Ir and NiAl, derived from measurements (three are those of functionals that match molecular beams, one of them RPBE), the mean absolute error was 0.41 eV (46% of the mean size) in rev-vdW-DF2, 0.50 (55%) in r²SCAN+rVV10, 0.35 (39%) in optB88-vdW and 0.16 (18%) in RPBE. On average rev-vdW-DF2 put the 7 from the gas 0.56 eV (77%) too low, the 5 splittings on the surface 0.29 eV (31%) too low and the 3 recombinations 0.28 eV (22%) too high. In rev-vdW-DF2, 29 differences between them of over 0.2 eV (0.87 on average) were 58% off, and 86% had the right sign. So rev-vdW-DF2 missed our pass mark (0.2 eV and 25%, with differences under 50% off and 85% right in sign). RPBE met it. Trends between faces are barely tested. No measured case had a halogen, a precursor or a large ligand, or was on Mo or a silicide.", "In all 26 whole reactions that were checked against tabulated enthalpies (of metal halides, carbonyls and RuO₄), all four methods put the way from the gaseous precursor to the film too far uphill, by a mean 1.6 to 1.9 eV a molecule (47% to 57% of the mean size). Their spread doesn't show this error, and how it's shared among the steps is unknown.", "A random 162 steps were searched again on PET-MAD alone, about three times as hard and from another seed. In rev-vdW-DF2 its top was over 0.1 eV lower (about 14% of a typical barrier) in 24, and that much higher in 11. Only 10 of the lower ones were converged saddles that lead to the products, and those were at most 0.5 eV lower.", "As a test of the program alone, VASP made r²SCAN+rVV10 single points on the same structures for 1099 steps of smaller fragments without spin. Its barriers differed from our DFT code's by a mean 0.004 eV (0.6% of their mean size), and by at most 0.03."], "outcome": "The top is a saddle that was converged on DFT's forces, with a negative curvature along its mode. DFT relaxations from its two sides gave the structures before and after it. Those could stop at 0.05 eV/Å, so either may be a shelf and no true minimum.", "top_above_the_reactants_eV": {"rev-vdW-DF2": 0.6, "r²SCAN+rVV10": 0.64, "optB88-vdW": 0.56, "RPBE": 0.72, "range": "0.16 eV, 25% of their mean size (0.08 eV without RPBE)"}, "reaction_energy_eV": {"rev-vdW-DF2": 0.04, "r²SCAN+rVV10": 0.04, "optB88-vdW": 0.04, "RPBE": -0.09, "range": "0.13 eV, of values near zero (0.00 eV without RPBE)", "signs": "differ, but only by RPBE's"}, "rates": {"about": "By transition-state theory, at kT/h over the highest in free energy of the top and the two sides, with no tunnelling, diffusion or count of equivalent paths. Where two fragments meet, a constant is per site, and is to be multiplied by both coverages. The adsorbate's atoms vibrate harmonically on a rigid slab, with imaginary modes and those under 50 cm⁻¹ raised to that, which understates the entropy of what is loosely bound.", "°C": [200, 300, 400], "forward": {"rev-vdW-DF2_zero_point_change_to_the_top_eV": -0.03, "rev-vdW-DF2_prefactor_over_the_top_at_300_°C_per_s": "9.0e+12", "log10_rate_constant_per_s": {"rev-vdW-DF2": [6.8, 7.9, 8.7], "r²SCAN+rVV10": [6.3, 7.5, 8.4], "optB88-vdW": [7.2, 8.3, 9.0], "RPBE": [5.5, 6.9, 7.8], "range": [1.7, 1.4, 1.2], "range_without_RPBE": [0.9, 0.8, 0.6]}}, "backward": {"rev-vdW-DF2_zero_point_change_to_the_top_eV": 0.03, "rev-vdW-DF2_prefactor_over_the_top_at_300_°C_per_s": "7.3e+11", "log10_rate_constant_per_s": {"rev-vdW-DF2": [5.5, 6.6, 7.4], "r²SCAN+rVV10": [5.1, 6.3, 7.1], "optB88-vdW": [5.9, 7.0, 7.7], "RPBE": [2.9, 4.4, 5.5], "range": [3.0, 2.6, 2.2], "range_without_RPBE": [0.8, 0.7, 0.6]}}}, "in_rev-vdW-DF2": {"apart": {"Ti(N(CH3)2)2Cl2*": "Ti to 4 Al and 1 Ti; N to 1 Al (×2); Cl to 1 Al (×2)", "AlH(CH3)2*": "Al to 2 Al and 1 Ti; C to 1 Al; H to 1 Al", "AlH(CH3)2Cl*": "Al to 2 Al and 1 Ti; C to 1 Al; Cl to 1 Al; H to 1 Al and 1 Ti", "Ti(N(CH3)2)2Cl*": "Ti to 4 Al and 1 Ti; N to 1 Al (×2)"}, "along_the_path": {"before": {"eV_against_the_top_on_the_structures_mesh": -0.51, "parting_Ti1–Cl21_Å": 2.42, "forming_Cl21–Al22_Å": 3.66, "bonded": "Ti to 4 Al and 1 Ti; N to 1 Al (×2); Cl to 1 Al (×2); Al to 2 Al and 1 Ti; H to 1 Ti"}, "top": {"eV_against_the_top_on_the_structures_mesh": 0.0, "parting_Ti1–Cl21_Å": 3.52, "forming_Cl21–Al22_Å": 3.13, "bonded": "Ti to 4 Al and 1 Ti; N to 1 Al (×2); Cl to 1 Al; Cl to 2 Al; Al to 2 Al and 1 Ti; H to 1 Ti"}, "after": {"eV_against_the_top_on_the_structures_mesh": -0.44, "parting_Ti1–Cl21_Å": 5.01, "forming_Cl21–Al22_Å": 2.41, "bonded": "Ti to 4 Al and 1 Ti; N to 1 Al (×2); Cl to 1 Al (×2); Al to 2 Al and 1 Ti; H to 1 Al and 1 Ti"}}, "at_the_top": {"bonds_to_the_slab_Å": {"Ti1–Ti(s)": [2.75], "Ti1–Al(s)": [2.84, 2.85, 2.93, 3.08], "N6–Al(s)": [2.0], "N15–Al(s)": [1.99], "Cl20–Al(s)": [2.45], "Cl21–Al(s)": [2.49, 2.59], "Al22–Al(s)": [2.74, 2.92], "Al22–Ti(s)": [3.04], "H31–Ti(s)": [1.8]}, "own_bonds_Å": {"Ti1–N6": 2.2, "C2–N6": 1.48, "N6–C7": 1.48, "Ti1–N15": 2.19, "C11–N15": 1.49, "N15–C16": 1.48, "Ti1–Cl20": 2.4, "Al22–C23": 1.98, "Al22–C27": 1.99, "Al22–H31": 1.75}, "bader_charge_e": -2.2, "bader_charges_e": {"Ti1": 1.22, "C2": 0.29, "N6": -1.35, "C7": 0.29, "C11": 0.29, "N15": -1.35, "C16": 0.28, "Cl20": -0.74, "Cl21": -0.84, "Al22": 1.97, "C23": -0.7, "C27": -0.72}, "work_function_eV": {"clean": 4.31, "with_it": 3.98}, "d_band_centre_of_the_bonded_atoms_when_clean_eV": 1.23, "moment_of_the_cell_μB": 0.39, "largest_move_of_a_slab_atom_Å": 0.24, "wavenumbers_cm-1": "73i 58 66 74 84 105 109 118 125 129 132 138 139 148 154 172 179 184 191 196 203 216 223 228 232 254 262 268 283 287 298 311 330 401 410 496 519 546 572 584 635 642 708 882 890 1002 1009 1015 1066 1070 1084 1087 1120 1124 1159 1167 1194 1195 1382 1386 1388 1390 1397 1400 1413 1414 1419 1421 1435 1436 1439 1442 1451 1454 1599 2881 2884 2886 2900 2908 2912 2926 2930 2940 2955 2973 2984 2998 3007 3007 3020 3045 3053", "structure_Å": "Ti1 0.00 0.00 1.50; C2 -2.00 -1.83 3.00; H3 -1.54 -1.61 3.98; H4 -3.03 -2.18 3.18; H5 -1.45 -2.65 2.53; N6 -2.01 -0.62 2.14; C7 -2.92 0.35 2.79; H8 -2.54 0.64 3.78; H9 -3.03 1.26 2.19; H10 -3.92 -0.11 2.92; C11 2.45 1.67 2.78; H12 2.08 2.56 2.26; H13 3.55 1.74 2.83; H14 2.06 1.69 3.81; N15 2.06 0.42 2.08; C16 2.80 -0.67 2.76; H17 3.87 -0.40 2.86; H18 2.74 -1.61 2.19; H19 2.40 -0.85 3.77; Cl20 -0.53 2.19 2.32; Cl21 1.00 -3.32 2.08; Al22 -0.81 -5.85 1.77; C23 0.61 -6.77 2.81; H24 1.51 -7.02 2.23; H25 0.90 -6.12 3.65; H26 0.22 -7.71 3.24; C27 -2.30 -5.25 2.95; H28 -1.84 -4.76 3.83; H29 -3.05 -4.56 2.53; H30 -2.84 -6.13 3.32; H31 -0.35 -4.73 0.51; Ti(s) -0.02 -0.16 -1.25; Al(s) 2.42 0.62 0.13; Al(s) -2.45 -0.99 0.23; Al(s) 0.20 2.40 -0.01; Al(s) -0.29 -2.65 -0.06; Al(s) 1.93 -4.39 0.03; Ti(s) -0.60 -5.25 -1.20; Al(s) -3.09 -6.14 -0.04; Al(s) -0.94 -7.90 -0.05"}}, "notes": ["Whatever has over nine atoms other than H is in a wider cell than the rest. Each energy is taken against its own cell's clean slab."], "doubts": ["Some of these results are doubtful; see the notes after them."], "notes_on_the_results": {"doubts": ["The top has a moment in r²SCAN+rVV10 that differs from rev-vdW-DF2's by over 2 μB, so that energy may include the slab's own magnetism.", "The top had the program's warning on its electronic state: unconfirmed state."]}, "run_times": ["a search for a fragment's poses with the learned potential PET-MAD (133 atoms): 1,255 s on 16 vCPUs (AMD EPYC).", "a search for a step's saddles with the learned potential PET-MAD (143 atoms): 3,457 s on 16 vCPUs (AMD EPYC).", "rev-vdW-DF2 search for a saddle and its ends in our DFT code, with the learned potential PET-MAD choosing the steps (143 atoms): 3,476 s on 16 vCPUs (Intel Xeon).", "rev-vdW-DF2 relaxation of a slab in our DFT code (112 atoms): 39 s on 16 vCPUs (AMD EPYC).", "rev-vdW-DF2 single point on a slab in our DFT code, with a search for lower electronic states, 3 runs (112 to 143 atoms): 21 to 466 s each on 16 vCPUs (AMD EPYC).", "r²SCAN+rVV10 single point on a slab in our DFT code, with a search for lower electronic states, 2 runs (112 to 143 atoms): 121 to 1,452 s each on 16 vCPUs (AMD EPYC).", "optB88-vdW single point on a slab in our DFT code, with a search for lower electronic states, 2 runs (112 to 143 atoms): 41 to 194 s each on 16 vCPUs (AMD EPYC).", "RPBE single point on a slab in our DFT code, with a search for lower electronic states, 2 runs (112 to 143 atoms): 27 to 124 s each on 16 vCPUs (AMD EPYC).", "searches for saddles and their ends with a learned potential, and not DFT (143 atoms): 43 s on one shared H100.", "rev-vdW-DF2 force constants of an adsorbate by finite differences in our DFT code, 6 runs (143 atoms): 975 to 2,505 s each on 16 vCPUs (AMD EPYC, Intel Xeon)."]}